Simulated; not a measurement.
{"material": "amorphous B₆₁Si₂₃Y₁₆ oxide", "nominal_atomic_percent": {"B": 23.33, "O": 61.76, "Si": 8.8, "Y": 6.12}, "how_its_cells_were_made": "The learned potential PET-MAD-S 1.6 cooled 6 melts of about 102 atoms (starting temperature 3600 to 4400 K) at 99 to 120 K/ps, with its pressure corrected to DFT's, to 45% of their starting temperature, and then to 300 K in a few ps. VASP, in r²SCAN+rVV10 without spin, then relaxed each glass's atoms and volume at 0 K. Springs kept the hot anions from pairing. So fast a quench leaves more disorder than a real glass has, and the composition may really crystallise or unmix.", "cell": "Number 6 of 6. One cell's values scatter about the glass's.", "atoms_in_the_cell": {"B": 24, "O": 63, "Si": 9, "Y": 6}, "structure": {"method": "A learned potential's quench, last relaxed in r²SCAN+rVV10 by our DFT code.", "cubic_cell_side_angstrom": 10.686, "positions_angstrom": {"B": [[8.56, 4.33, 6.66], [9.87, 6.62, 0.2], [5.08, 8.27, 4.91], [8.64, 1.38, 5.34], [1.11, 1.11, 8.67], [7.75, 10.07, 6.06], [10.56, 1.7, 6.76], [5.65, 0.02, 7.27], [1.56, 2.46, 0.2], [0.73, 9.99, 2.63], [4.69, 8.63, 8.5], [7.38, 3.79, 10.16], [2.22, 5.84, 5.1], [3.8, 4.14, 4.13], [9.62, 8.47, 6.65], [7.81, 0.9, 2.33], [6.31, 6.47, 3.95], [1.54, 9.72, 0.27], [5.23, 4.96, 10.54], [0.24, 3.61, 1.97], [4.18, 10.64, 5.33], [9.13, 9.53, 2.67], [1.25, 5.68, 1.27], [8.89, 2.76, 3.23]], "O": [[2.72, 9.46, 10.35], [3.88, 4.88, 10.31], [5.11, 0.67, 6.07], [8.01, 2.56, 10.03], [3.74, 7.6, 8.42], [9.8, 3.66, 2.74], [5.99, 3.84, 10.28], [7.17, 6.19, 2.92], [2.11, 6.67, 1.21], [1.21, 4.58, 2.09], [9.03, 2.38, 4.52], [7.85, 2.25, 2.48], [7.69, 0.43, 5.12], [3.68, 2.89, 8.49], [0.33, 2.64, 0.99], [4.35, 1.05, 2.58], [8.37, 9.39, 9.87], [6.79, 0.26, 1.72], [10.4, 9.08, 2.49], [9.53, 4.22, 7.6], [10.17, 7.31, 6.24], [0.8, 1.81, 5.78], [4.05, 3.7, 2.82], [6.41, 5.76, 5.1], [2.95, 0.48, 5.23], [1.43, 1.28, 10.02], [5.38, 7.82, 6.17], [5.79, 1.1, 8.23], [5.58, 8.56, 9.51], [2.8, 2.33, 0.89], [5.08, 0.55, 0.06], [0.1, 5.65, 0.35], [9.76, 7.25, 9.66], [2.05, 2.16, 3.43], [9.28, 1.29, 6.55], [4.55, 9.78, 7.76], [2.66, 6.75, 6.07], [4.18, 3.43, 5.19], [9.71, 6.64, 3.66], [0.31, 9.49, 10.36], [7.32, 3.77, 6.77], [7.2, 6.65, 7.66], [4.83, 5.52, 7.21], [8.94, 5.04, 5.51], [1.59, 10.19, 1.6], [6.9, 9.99, 7.1], [8.95, 0.2, 2.59], [1.82, 0.27, 7.95], [0.8, 10.62, 3.85], [8.71, 9.12, 5.85], [1.58, 3.64, 9.96], [8.12, 8.63, 2.86], [5.69, 6.18, 0.21], [3.13, 5.34, 4.24], [8.9, 6.94, 1.11], [10.03, 9.07, 7.83], [0.12, 1.93, 8.13], [8.13, 4.93, 10.08], [5.44, 7.52, 3.82], [2.44, 5.29, 8.21], [4.77, 9.17, 1.72], [0.91, 5.5, 5.02], [4.47, 9.46, 4.71]], "Si": [[6.09, 6.39, 6.57], [3.33, 2.31, 2.41], [9.85, 8.9, 9.42], [3.39, 6.34, 7.44], [5.13, 0.01, 1.59], [2.95, 4.12, 9.22], [8.51, 7.05, 2.7], [10.09, 6.09, 5.15], [1.64, 1.1, 4.59]], "Y": [[5.34, 2.98, 6.87], [7.32, 7.13, 9.73], [3.9, 7.69, 0.49], [3.58, 0.68, 9.19], [9.98, 3.74, 9.52], [7.09, 0.53, 9.89]]}}, "density": {"method": "The volume that VASP's r²SCAN+rVV10 gave after the learned potential's quench.", "known_error": "It was 4% from the measured density (root mean square) in 45 oxide glasses and dense films.", "g_per_cm3": 2.79}, "thermal_conductivity": {"method": "Calculated by the harmonic theory of Allen and Feldman, in r²SCAN+rVV10 without spin, by our plane-wave PAW DFT code. That relaxed the cell's atoms again at its volume, to 0.003 eV/Å, and found its force constants by perturbation theory, at 500 eV and Γ. They were interpolated to 4×4×4 wavevectors, with the long-ranged forces of the Born charges. A mode's diffusivity sums its couplings to the others by the heat flux, and we gave that sum's delta function a Gaussian's standard deviation of 1.7 meV, which is four spacings of the lower half of the modes. The modes have Bose–Einstein statistics, and the structure is frozen at every temperature. Anharmonicity, the long free paths of sound waves, any electrons' heat and a film's interfaces are left out.", "known_error": "It usually reads low, and it failed its check on films. For about 55 bulk oxide glasses at room temperature, it gave a median 0.8 of the measured value, and 0.65 to 1.1 for eight in ten. About a quarter of those were measured as diffusivities, which we multiplied by our own heat capacities. For 19 oxide and nitride films the median was 0.8 too, but that range was 0.5 to 1.6, and it predicted the changes between one laboratory's films no better than assuming none. In–Zn and In–Ga–Zn oxides read 0.45 to 0.75, and no oxide of Hf or Zr could be checked. Other temperatures are nearly unchecked, and the cold values can be much lower still, as Si₃N₄'s was at 100 K.", "at_300_k_w_per_m_k": 0.69, "along_x_y_and_z_at_300_k_w_per_m_k": [0.737, 0.633, 0.7], "by_temperature_w_per_m_k": {"100 K": 0.371, "150 K": 0.49, "200 K": 0.574, "250 K": 0.639, "300 K": 0.69, "400 K": 0.768, "500 K": 0.823, "600 K": 0.862}}, "dielectric_response": {"method": "Perturbation theory in r²SCAN+rVV10 by our DFT code, on a shifted 2×2×2 mesh, with the ions' part from the harmonic modes at Γ. One soft mode can dominate that part in a cell.", "known_error": "These weren't themselves checked against measurements. In 356 oxide cells both constants were a median 2% above those of a method in VASP, whose static constant erred by about 25% against measured oxides. That one was 1.6 to 1.8 times too high for five of nine films with much La or Zr, and only 0.4 to 0.6 of the four highest measured constants, those of Nb₂O₅, SrTa₂O₆, LaLuO₃ and a bismuth borate.", "electronic_dielectric_constant": 2.58, "static_dielectric_constant": 5.62, "mean_born_charges_e": {"B": 2.31, "O": -1.7, "Si": 3.34, "Y": 3.56}}, "run_times": ["r²SCAN+rVV10 relaxation, perturbation theory with a field and Allen–Feldman sums in our DFT code (102 atoms): 394 s on 16 vCPUs (AMD EPYC)."]}